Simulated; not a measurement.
{"formula": "FePt2", "space_group": "I4/mmm", "property": "orbital make-up of the electronic states", "method": {"name": "r²SCAN, with Löwdin's projections of the states", "program": "our DFT code", "known_error": "In our tests on 61 crystals, our DFT code and VASP agreed within 0.05 eV on a centre and 1 point on a share nine times in ten, but another choice of orbitals often changes a share by 10 to 60% of itself, and typically moves a centre by 0.1 eV, or by 0.3 for an early metal's d and 0.7 for a metal's p."}, "notes": ["Our DFT code projects the states on free atoms' orbitals, made orthogonal by Löwdin's method, and our own script averages over energy, so counts and shares are approximate.", "A shell's centre is the mean energy of the middle 80% of its filled states, over all its element's atoms, and its marks are the means around their 10% and 90% points. Its count includes its share of the bonds, so a formally empty shell has one too.", "Energies are from the Fermi level, and states are counted down to −12 eV. A shell may have gaps between its marks, so its centre is a mean and needn't be a level. Weight in a distant band can pull a mark far out, and the centre too.", "Densities of states are of both spins, and are converged to about 5%, except beside narrow peaks and in dips. Those at the Fermi level are averaged over about 0.1 eV, so beside a steep edge they take in its tail.", "The rest of the states lies in shells that aren't named, such as most elements' outer s, or in no orbital, as between the atoms. Most metals' empty p shells aren't projected on, so their neighbours' counts and shares take in part of that weight.", "These states are calculated without spin–orbit coupling, which would split Pt 5d.", "The remaining notes are on the crystal's structure and ground state.", "r²SCAN puts the magnetic metals Cr, Fe and Co too low in energy beside many of their compounds, so one that has been made can seem unstable, most of all where that element is among its competing phases.", "r²SCAN can give a metal moments that are too large, or that the real one lacks, and can choose the wrong order."], "structure": {"cell": {"a": 2.746, "c": 11.44}, "sites": [["Fe", "2a", 0, 0, 0], ["Pt", "4e", 0, 0, 0.3424]], "relaxed_in": "r²SCAN", "starting_structure": "a calculated one from the Alexandria database"}, "values": {"filled_shells": {"Fe 3d": {"electrons_per_atom": 6.5, "centre_eV": -3.55, "lower_mark_eV": -5.7, "upper_mark_eV": -0.8}, "Pt 5d": {"electrons_per_atom": 9.0, "centre_eV": -3.5, "lower_mark_eV": -6.1, "upper_mark_eV": -1.1}}, "states_at_the_fermi_level_per_eV_per_atom": 0.57, "mean_states_per_eV_per_atom_in_ranges_from_the_fermi_level": {"−1.5 to 0 eV": 1.02, "−0.3 to 0 eV": 0.62, "0 to 0.3 eV": 0.58, "0 to 1.5 eV": 0.74}, "shares_at_the_fermi_level_percent": {"Fe 3d": 44, "Pt 5d": 39, "the rest": 17}, "states_at_the_fermi_level_per_eV_per_atom_of_its_element": {"Fe 3d": 0.75, "Pt 5d": 0.34}}, "ground_state": {"method": "r²SCAN", "program": "our DFT code", "energy_above_hull_meV_per_atom": 4, "magnetic_order": "ferromagnetic"}, "notes_on_the_results": {"notes": ["Within 1.5 eV of the Fermi level the density of states, per eV and atom and averaged over about 0.1 eV, is highest (1.46) at the lower end of that range. Within 1.5 eV of the Fermi level it is lowest (0.57) at the Fermi level."]}, "run_times": {"this_property": ["Our DFT code, r²SCAN single point with density of states (3 atoms, 13×13×13 k-mesh, 24×24×24 k-mesh for the density of states, spin-polarised): 16 s on 16 vCPUs (AMD EPYC)."]}}